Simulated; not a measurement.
{"formula": "Ag12Au3Ga", "space_group": "P4/mmm", "property": "orbital make-up of the electronic states", "method": {"name": "r²SCAN, with Löwdin's projections of the states", "program": "our DFT code", "known_error": "In our tests on 61 crystals, our DFT code and VASP agreed within 0.05 eV on a centre and 1 point on a share nine times in ten, but another choice of orbitals often changes a share by 10 to 60% of itself, and typically moves a centre by 0.1 eV, or by 0.3 for an early metal's d and 0.7 for a metal's p."}, "notes": ["Our DFT code projects the states on free atoms' orbitals, made orthogonal by Löwdin's method, and our own script averages over energy, so counts and shares are approximate.", "A shell's centre is the mean energy of the middle 80% of its filled states, over all its element's atoms, and its marks are the means around their 10% and 90% points. Its count includes its share of the bonds, so a formally empty shell has one too.", "Energies are from the Fermi level, and states are counted down to −12 eV, or −17 for Ga 4s and Ga 4p. A shell may have gaps between its marks, so its centre is a mean and needn't be a level. Weight in a distant band can pull a mark far out, and the centre too.", "Densities of states are of both spins, and are converged to about 5%, except beside narrow peaks and in dips. Those at the Fermi level are averaged over about 0.1 eV, so beside a steep edge they take in its tail.", "These states are calculated without spin–orbit coupling, which would split Au 5d."], "caution": "Some of these results are doubtful; see the notes after them.", "values": {"filled_shells": {"Ag 4d": {"electrons_per_atom": 9.9, "centre_eV": -4.81, "lower_mark_eV": -6.3, "upper_mark_eV": -3.3}, "Au 5d": {"electrons_per_atom": 9.8, "centre_eV": -4.31, "lower_mark_eV": -6.2, "upper_mark_eV": -2.9}, "Ga 4s": {"electrons_per_atom": 1.5, "centre_eV": -6.33, "lower_mark_eV": -8.8, "upper_mark_eV": -1.2}, "Ga 4p": {"electrons_per_atom": 2.6, "centre_eV": -3.4, "lower_mark_eV": -6.5, "upper_mark_eV": -0.5}}, "states_at_the_fermi_level_per_eV_per_atom": 0.27, "mean_states_per_eV_per_atom_in_ranges_from_the_fermi_level": {"−1.5 to 0 eV": 0.25, "−0.3 to 0 eV": 0.28, "0 to 0.3 eV": 0.27, "0 to 1.5 eV": 0.26}, "shares_at_the_fermi_level_percent": {"Ag 4d": 13, "Ga 4p": 12, "Au 5d": 4, "Ga 4s": 2, "the rest": 68}, "states_at_the_fermi_level_per_eV_per_atom_of_its_element": {"Ag 4d": 0.046, "Au 5d": 0.064, "Ga 4s": 0.1, "Ga 4p": 0.53}}, "structure": {"cell": {"a": 4.107, "c": 16.339}, "sites": [["Ag", "1a", 0, 0, 0], ["Ag", "1b", 0, 0, 0.5], ["Ag", "2g", 0, 0, 0.2517], ["Ag", "4i", 0, 0.5, 0.1256], ["Ag", "4i", 0, 0.5, 0.3774], ["Au", "1c", 0.5, 0.5, 0], ["Au", "2h", 0.5, 0.5, 0.2508], ["Ga", "1d", 0.5, 0.5, 0.5]], "relaxed_in": "r²SCAN", "starting_structure": "a calculated one from the Alexandria database"}, "ground_state": {"method": "r²SCAN", "program": "our DFT code", "energy_above_hull_meV_per_atom": 21, "magnetic_order": "none"}, "notes_on_the_results": {"notes": ["Within 1.5 eV of the Fermi level the density of states, per eV and atom and averaged over about 0.1 eV, is highest (0.29) at −0.05 eV. Within 1.5 eV of the Fermi level it is lowest (0.23) at the lower end of that range.", "The rest of the states lies in shells that aren't named, such as most elements' outer s, or in no orbital, as between the atoms. At the Fermi level it is so large that the named shells are a poor description. Most metals' empty p shells aren't projected on, so their neighbours' counts and shares take in part of that weight."]}, "run_times": {"this_property": ["Our DFT code, r²SCAN single point with density of states (16 atoms, 243 k-points, 1,024-point k-mesh for the density of states): 20 s on 16 vCPUs (AMD EPYC)."]}}